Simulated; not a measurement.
{"material": "rutile TiO₂ with 2 Al for Ti and 1 O vacancy in 8 formula units, in the lowest arrangement found, as a (110) film at +2% biaxial strain", "wanted": "its permittivity, soft modes and gap, as a capacitor's dielectric", "series": ["rutile TiO₂ with n times 2 Al for Ti and 1 O vacancy, in the lowest arrangement found, as a (110) film at +2% biaxial strain: the share changes", "rutile TiO₂ with 2 Al for Ti and 1 O vacancy in 8 formula units, in the lowest arrangement found, as a (110) film under biaxial strain: the strain changes", "rutile TiO₂ with 2 Al for Ti and 1 O vacancy in 8 formula units, in the lowest arrangement found, as a (hkl) film at +2% biaxial strain: the film's plane changes", "rutile TiO₂ with 2 M for Ti and 1 O vacancy in 8 formula units, in the lowest arrangement found, as a (110) film at +2% biaxial strain: M changes"], "method": "Plane-wave PAW DFT in VASP 6.6.1 (a patched build, r10), at 0 K and without spin, in a neutral periodic cell, Ti₆Al₂O₁₅. It has a cutoff of 600 eV, mostly the GW potentials, a correction for Pulay stress, and 16 k-points, moved a quarter of a step off Γ. The learned potential PET-MAD relaxed all 16 distinct arrangements of the added and missing atoms, and the film keeps the stress-free cell's. It then searched for distortions from 33 shaken starts, and PBEsol relaxed its lowest minimum. The arrangements had two searches, of which the second and longer favoured symmetric ones, and replaced the first only if PBEsol put it 3 meV per formula unit lower. As the cell repeats, its added Al atoms form endless sheets of sites under 4.7 Å apart. Each functional relaxed the atoms and the lattice itself, and went on downhill wherever a vibration at Γ was unstable, alone or with a strain, whose stiffness was taken from the learned potential. So only distortions with this cell's period were tried. The film is a bulk cell with no surfaces, which can stretch and shear out of its plane. Its strain is counted from the stress-free cell's lattice in the same functional, with the shear that its dopants' order gives it, and is positive in tension. Force constants are by central differences: along all 66 directions in PBEsol, and along the soft and polar ones (9 in r²SCAN+rVV10 and 10 in the LDA) in the others, with PBEsol's between the rest. Optical permittivities and Born charges are by perturbation theory, which VASP doesn't have for meta-GGAs. So each permittivity that is labelled r²SCAN+rVV10 has that functional's structure and forces, but PBEsol's optical part and Born charges on that structure. For fields of 1 MV/cm, the atoms are relaxed at fixed strain under the field's forces on their zero-field Born charges, with the symmetry that the field leaves. Gaps are on a finer mesh through Γ. A hybrid's is for the r²SCAN+rVV10 structure, as PBEsol's gap there plus the hybrid's change from it on a coarse mesh. The dielectric-dependent hybrid is PBE0 with its share of exact exchange set to 1 over PBEsol's mean optical permittivity there.", "definitions": "Permittivities are relative and at fixed strain, for one domain with classical ions at 0 K, and have no part from moving walls, hopping defects or carriers. a, b and c are the conventional axes of the ideal rutile structure, as this cell deforms them. Where it shears them, values along a, b and c are along the three perpendicular directions that lie nearest to them. A mean is a third of the trace. A numerical range is for every force constant being 0.1 eV/Å² stiffer or softer, and a permittivity is given as over a value where a direction that carries a dipole is too flat to resolve. The permittivity between two fields is the change in electric displacement over the change in field, each applied to the relaxed cell. An axis's soft mode is the lowest transverse vibration that gives at least a tenth of the ions' permittivity along it, or else the one that gives most. Where several give about a tenth, a slight change in the forces can change which that is. Even with no strain, a film's plane can split equal vibrations, and so their share. A negative frequency is an imaginary one. A polar distortion is one that allows a polarisation which the ions on their ideal sites wouldn't, and may be only a dopant's off-centring. Shifts are from the nearest ideal sites, less the anions' mean shift. Their polarisation has no part from the electrons, and includes that of the atoms that move around a dopant or vacancy, which isn't ferroelectricity. Space groups hold within 0.012 Å, and coordinations are Hoppe's effective ones. A cell's framework is the bonds of the cations on Ti's sites, up to 1.3 times each one's mean length. The cell counts as its phase while it keeps most of the ideal framework's bonds, gains few others, and keeps roughly its shape, so it may be tilted, distorted, or rebuilt around a dopant.", "known_errors": ["Against measurements, where the first method is judged by marks that were set beforehand. In these checks alone, a cell with any polar distortion counts as having a 1/ε of 0, since none of the measured crystals is ferroelectric.", "1/ε of rutile, anatase, SnO₂ and GeO₂ at room temperature, in r²SCAN+rVV10, PBEsol and the LDA: 7 values are off by a mean 27%, 31% and 21%, or with signs −23%, −31% and −19% (mark 20%). That misses.", "1/ε of rutile, titanates and BaZrO₃ under 50 K, in r²SCAN+rVV10, PBEsol and the LDA: 6 values are off by a mean 32%, 49% and 31%, or with signs −27%, −49% and −2.7% (mark 20%). That misses.", "1/ε between undoped oxides or their axes, in r²SCAN+rVV10, PBEsol and the LDA: 20 changes are off by 23%, 24% and 26% of their mean size (mark 50%); the sign is right in 20, 20 and 20 of 20 (mark 80%). That passes. Scored again afterwards, with each polar cell's own permittivity: 20 changes are off by 24%, 26% and 26% of their mean size; the sign is right in 20, 19 and 20 of 20.", "1/ε with doping or alloying, in rutile, perovskites and MgO, where Al in rutile has only a sign, in r²SCAN+rVV10, PBEsol and the LDA: 7 changes are off by 132%, 122% and 136% of their mean size (mark 50%); the sign is right in 8, 5 and 7 of 10 (mark 80%). That misses. Scored again afterwards, with each polar cell's own permittivity: 7 changes are off by 62%, 72% and 63% of their mean size; the sign is right in 8, 6 and 7 of 10.", "Anatase's soft mode under strain, with no measurement on strained rutile, in r²SCAN+rVV10, PBEsol and the LDA: 3 changes are off by 113%, 121% and 62% of their mean size (mark 50%); the sign is right in 3, 3 and 3 of 3 (mark 100%). That misses.", "SrTiO₃'s permittivity between ±1 MV/cm at room temperature, from a fit that is probably extrapolated, and which of two directions in rutile a field lowers more, in r²SCAN+rVV10, PBEsol and the LDA: 1 value is off by 39%, 54% and 17%, or with signs 39%, 54% and 17% (mark 30%); the sign is right in 1, 1 and 1 of 1 (mark 100%). That misses.", "Undoped oxides' soft modes at room temperature, in r²SCAN+rVV10, PBEsol and the LDA: 11 values are off by a mean 17%, 27% and 15%, or with signs −14%, −27% and −9% (mark 15%). That misses.", "Lattice constants from rutile to RuO₂, IrO₂ and SnO₂, in r²SCAN+rVV10, PBEsol and the LDA: 6 changes are off by 10%, 17% and 16% of their mean size (mark 20%); the sign is right in 6, 6 and 6 of 6 (mark 100%). That passes.", "Undoped oxides' lattice constants at room temperature, in r²SCAN+rVV10, PBEsol and the LDA: 12 values are off by a mean 0.2%, 0.3% and 1.2%, or with signs −0.2%, −0.3% and −1.2% (mark 0.5%). That passes.", "Undoped oxides' optical permittivity, which for the first method is PBEsol's on its structure, in r²SCAN+rVV10, PBEsol and the LDA: 7 values are off by a mean 15%, 16% and 15%, or with signs 15%, 16% and 15% (mark 10%). That misses.", "Undoped oxides' gaps, mostly optical ones, in HSE06, the dielectric-dependent hybrid, r²SCAN+rVV10, PBEsol and the LDA: 18 values are off by a mean 8%, 6%, 29%, 42% and 40%, or with signs −2.6%, 3.0%, −29%, −42% and −40% (mark 10%); 11 changes are off by 38%, 20%, 38%, 48% and 43% of their mean size (mark 50%); the sign is right in 10, 11, 10, 9 and 10 of 11 (mark 80%). That passes.", "Undoped rutile TiO₂ is much too soft here. Its permittivity in r²SCAN+rVV10 is about 270 along a and 440 along c, against a measured 90 and 167 at room temperature, and 115 and 251 at 4 K (Samara and Peercy). So it probably turns polar too readily with strain or dopants. In PBEsol even the stress-free crystal distorts, by its vibration at (½, ½, ¼), which the real one doesn't.", "A ferroelectric cell's permittivity is that of one frozen domain. So a dopant or strain that makes it more polar can lower it here, and yet raise it at room temperature, by bringing the Curie point nearer. No such permittivity has a check against measurements.", "A finer k-mesh moved a soft mode's force constant by up to 0.1 eV/Å² in rutile, anatase and SrTiO₃, which is about 3% of a permittivity of 100, and 30% of one of 1,000. Equivalent axes can differ by as much. Four cases were repeated whole on finer meshes, which moved their gaps by under 1%.", "In the first 63 repeats in Quantum ESPRESSO, with other potentials, PBEsol's 1/ε differed by a median 3%. Soft crystals differed more: KTaO₃'s permittivity was about 330 here and 2,500 there, and BaO's 109 and 75.", "A doped cell is one arrangement, and not an average over them. So the arrangement, and the cell's shape, can decide the sign of a change, and of a trend with the share.", "The learned potential slightly favours polar forms. Of the first 135 cells that were searched again from another seed, two ended lower, by 1 and 4 meV per formula unit. "], "doubts": ["Some of these results are doubtful; see the notes after them."], "static_permittivity_normal_to_the_film": {"r²SCAN+rVV10": 41.1, "PBEsol": 38.8, "LDA": 52.4}, "static_permittivity_along_a_b_c": {"r²SCAN+rVV10": [43.9, 43.9, 77.9], "PBEsol": [44.3, 44.3, 62.0], "LDA": [48.5, 48.5, 83.8]}, "mean_static_permittivity": {"r²SCAN+rVV10": 55.2, "PBEsol": 50.2, "LDA": 60.3}, "principal_static_permittivities": {"r²SCAN+rVV10": [37.3, 46.5, 81.8], "PBEsol": [34.3, 49.7, 66.5], "LDA": [44.5, 47.8, 88.6]}, "optical_permittivity_along_a_b_c": {"PBEsol on the r²SCAN+rVV10 structure": [5.68, 5.68, 6.46], "PBEsol": [5.61, 5.61, 6.33], "LDA": [5.74, 5.74, 6.51]}, "normal to the film": {"static_permittivity's_numerical_range": {"r²SCAN+rVV10": [40.2, 41.9], "PBEsol": [38.0, 39.6], "LDA": [50.9, 54.1]}, "permittivity_between_fields_of_±1_MV_per_cm": {"r²SCAN+rVV10": 44.7, "PBEsol": 41.1, "LDA": 134}, "polarisation_gained_in_each_field_uC_per_cm2": {"r²SCAN+rVV10": [4.56, 3.19], "PBEsol": [4.06, 3.04], "LDA": [19.68, 3.8]}, "energy_stored_in_each_field_J_per_cm3": {"r²SCAN+rVV10": [2.51, 1.54], "PBEsol": [2.18, 1.47], "LDA": [12.38, 1.8]}}, "soft_mode_along_a_b_c_per_cm": {"r²SCAN+rVV10": [131, 131, 129], "PBEsol": [129, 129, 144], "LDA": [113, 113, 127]}, "its_share_of_the_ions'_permittivity": {"r²SCAN+rVV10": [0.12, 0.12, 0.15], "PBEsol": [0.1, 0.1, 0.67], "LDA": [0.25, 0.25, 0.76]}, "the_cell's_lowest_and_highest_optical_vibration_per_cm": {"PBEsol": [35, 845]}, "gap_eV": {"r²SCAN+rVV10": 2.58, "PBEsol": 2.22, "LDA": 2.19, "HSE06": 3.84, "dielectric-dependent hybrid": 3.81}, "dielectric-dependent_hybrid's_share_of_exact_exchange": 0.168, "space_group": {"r²SCAN+rVV10": "Cm, whose arrangement is itself polar", "PBEsol": "Cm, whose arrangement is itself polar", "LDA": "Cm, whose arrangement is itself polar"}, "a_b_c_A": {"r²SCAN+rVV10": [4.551, 4.551, 3.013], "PBEsol": [4.563, 4.563, 3.007], "LDA": [4.521, 4.521, 2.986]}, "angles_deg": {"r²SCAN+rVV10": [89.5, 89.5, 90.1], "PBEsol": [89.5, 89.5, 90.0], "LDA": [89.6, 89.6, 90.1]}, "volume_per_formula_unit_A3": {"r²SCAN+rVV10": 31.21, "PBEsol": 31.3, "LDA": 30.52}, "mean_polar_shift_of_Ti_along_a_b_c_A": {"r²SCAN+rVV10": [-0.022, -0.022, 0.096], "PBEsol": [-0.025, -0.025, 0.111], "LDA": [-0.017, -0.017, 0.093]}, "polarisation_of_the_ions'_shifts_by_formal_charges_uC_per_cm2": {"r²SCAN+rVV10": 14.5, "PBEsol": 16.7, "LDA": 13.8}, "as_a_film": {"normal_along_a_b_c": [0.71, 0.71, -0.01], "mean_stress_in_the_plane_GPa": {"r²SCAN+rVV10": 9.1, "PBEsol": 8.1, "LDA": 9.2}, "energy_over_the_stress-free_cell_meV_per_formula_unit": {"r²SCAN+rVV10": 37.6, "PBEsol": 33.8, "LDA": 37.2}}, "what_explains_them_in_r²SCAN+rVV10": {"by_element": {"Al": {"mean_bond_A": 1.891, "shortest_bond_A": 1.791, "coordination": 5.4, "largest_shift_A": 0.3, "mean_PBEsol_born_charge_along_a_b_c_e": [3.47, 3.47, 3.56]}, "Ti": {"mean_bond_A": 1.94, "shortest_bond_A": 1.763, "coordination": 5.3, "largest_shift_A": 0.42, "mean_PBEsol_born_charge_along_a_b_c_e": [5.27, 5.27, 6.19]}, "O": {"largest_shift_A": 0.3, "mean_PBEsol_born_charge_along_a_b_c_e": [-2.57, -2.57, -2.95]}}, "framework's_bonds": {"ideal": 45, "lost": 0, "new": 0}, "cations_on_the_sites_beside_each_anion_vacancy": ["Al Ti Ti"], "valence_edge": {"over_the_mean_potential_at_the_oxygen_cores_eV": 122.64, "elements'_shares": {"O": 0.98}}, "conduction_edge": {"over_the_mean_potential_at_the_oxygen_cores_eV": 125.22, "elements'_shares": {"Ti": 0.91, "O": 0.08}}}, "changes": {"from": "rutile TiO₂ with 2 Al for Ti and 1 O vacancy in 8 formula units, in the lowest arrangement found, as a (110) film at 0% biaxial strain", "1000 over the static permittivity normal to the film": {"r²SCAN+rVV10": -8.2, "PBEsol": -8.9, "LDA": -9.6, "methods_agree_on_the_sign": "yes"}, "1000 over the mean static permittivity": {"r²SCAN+rVV10": -5.7, "PBEsol": -2.1, "LDA": -6.5, "methods_agree_on_the_sign": "yes"}, "the permittivity between fields of ±1 MV/cm normal to the film": {"r²SCAN+rVV10": 13.5, "PBEsol": 12.2, "LDA": 98.2, "methods_agree_on_the_sign": "yes"}, "the gap, in eV": {"r²SCAN+rVV10": 0.01, "PBEsol": 0.05, "LDA": 0.05, "HSE06": 0.04, "dielectric-dependent hybrid": 0.03, "methods_agree_on_the_sign": "too close to tell"}}, "wholly_in_r²SCAN+rVV10": {"method": "The same structure and force constants, with r²SCAN+rVV10's own optical permittivity and Born charges, from finite fields on a k-mesh of their own. In tests in PBEsol, such meshes made the optical permittivity 2 to 3% too low.", "static_permittivity_along_a_b_c": [42.2, 42.2, 74.5], "optical_permittivity_along_a_b_c": [5.05, 5.05, 5.75]}, "r²SCAN+rVV10_structure": {"cell_A": [[4.547, 4.547, 0.047], [4.555, -4.555, 0.0], [-4.574, -0.018, -6.05]], "fractional_positions": {"Al": "0.3697 0.8684 0.7367; 0.8740 0.3971 0.7942", "Ti": "0.1117 0.6327 0.2654; 0.3171 0.2492 0.4985; 0.5844 0.1019 0.2039; 0.9799 0.9916 0.9833; 0.7345 0.7460 0.4921; 0.4685 0.4898 0.9796", "O": "0.3692 0.1757 0.7392; 0.3692 0.5635 0.7392; 0.0572 0.7532 0.5064; 0.4509 0.7540 0.5081; 0.1364 0.3226 0.2636; 0.1364 0.9410 0.2636; 0.1911 0.5002 0.0003; 0.8805 0.0824 0.7593; 0.8805 0.6769 0.7593; 0.6097 0.2569 0.5139; 0.6268 0.4255 0.2551; 0.2942 0.9894 0.9788; 0.6833 0.9941 0.9881; 0.6268 0.8296 0.2551; 0.8029 0.5082 0.0164"}}, "notes_on_the_results": {"doubts": ["In the LDA a field of 1 MV/cm polarises it over 50% more than its static permittivity would, so it's probably driven into or near another form, and may not come back.", "In r²SCAN+rVV10, PBEsol and the LDA the cell is polar, so its permittivity may be a frozen ferroelectric's, and far from that at room temperature."]}, "run_times": ["a search with the learned potential PET-MAD, 2 runs (23 atoms): 105 to 160 s each on 16 vCPUs (Intel Xeon).", "a search with the learned potential PET-MAD (23 atoms): 110 s on 32 vCPUs (Intel Xeon).", "PBEsol relaxation in VASP, 9 runs (23 atoms): 138 to 386 s each on 16 vCPUs (AMD EPYC, Intel Xeon).", "PBEsol forces on displaced atoms in VASP, 12 runs (23 atoms): 649 to 1,400 s each on 16 vCPUs (AMD EPYC, Intel Xeon).", "r²SCAN+rVV10 relaxation in VASP, 2 runs (23 atoms): 969 to 1,021 s each on 16 vCPUs (AMD EPYC).", "PBEsol permittivity and Born charges by perturbation theory in VASP, 3 runs (23 atoms): 800 to 1,410 s each on 16 vCPUs (AMD EPYC).", "r²SCAN+rVV10 forces on displaced atoms in VASP, 9 runs (23 atoms): 599 to 878 s each on 16 vCPUs (AMD EPYC, Intel Xeon).", "r²SCAN+rVV10 relaxation under constant forces in VASP, 3 runs (23 atoms): 731 to 1,365 s each on 16 vCPUs (AMD EPYC).", "r²SCAN+rVV10 levels on a fine mesh in VASP (23 atoms): 579 s on 16 vCPUs (AMD EPYC).", "PBEsol relaxation under constant forces in VASP, 2 runs (23 atoms): 212 to 339 s each on 16 vCPUs (AMD EPYC).", "PBEsol levels on a fine mesh in VASP, 3 runs (23 atoms): 168 to 267 s each on 16 vCPUs (AMD EPYC).", "LDA relaxation in VASP, 2 runs (23 atoms): 231 to 316 s each on 16 vCPUs (AMD EPYC, Intel Xeon).", "LDA forces on displaced atoms in VASP, 4 runs (23 atoms): 111 to 994 s each on 16 vCPUs (AMD EPYC, Intel Xeon).", "LDA permittivity and Born charges by perturbation theory in VASP (23 atoms): 738 s on 16 vCPUs (AMD EPYC).", "LDA relaxation under constant forces in VASP, 2 runs (23 atoms): 236 to 773 s each on 16 vCPUs (AMD EPYC).", "LDA levels on a fine mesh in VASP (23 atoms): 304 s on 16 vCPUs (AMD EPYC).", "HSE06 single point in VASP, 2 runs (23 atoms): 455 to 535 s each on 32 vCPUs (AMD EPYC).", "dielectric-dependent hybrid single point in VASP (23 atoms): 759 s on 32 vCPUs (AMD EPYC).", "r²SCAN+rVV10 permittivity and Born charges in finite fields in VASP (23 atoms): 2,263 s on 32 vCPUs (AMD EPYC)."]}